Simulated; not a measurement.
{"formula": "FrAg2AuS2", "space_group": "C2/m", "property": "spin–orbit splittings at the band edges", "method": {"name": "r²SCAN with spin–orbit coupling", "program": "dft", "known_error": "In our tests on 11 semiconductors with no atom heavier than tellurium, r²SCAN's split-off energies were typically 5% under the measured ones (in Carrier and Wei, arXiv:cond-mat/0403409), while its gaps are usually too narrow, and its spin splittings have had only one test against measurement (Sakano et al., arXiv:1205.3005)."}, "notes": ["The bands, and so the gap, were made self-consistent with spin–orbit coupling, with no atom moved.", "The crystal has an inversion, which with time reversal keeps every level twofold, so no band's spins are split.", "Coordinates of k are in the reciprocal axes of the conventional cell.", "The remaining notes are on the crystal's structure and ground state.", "Nearly all the compounds of Fr from which the hull is built are copies of like elements' compounds, so a missing competing phase is likelier than usual.", "r²SCAN+rVV10 puts Cu's and Ag's filled d levels too high, so such a compound's gap is typically 0.6 to 1.1 eV too narrow, and can close."], "values": {"r²SCAN_gap_without_the_coupling_eV": 2.02, "r²SCAN_gap_with_the_coupling_eV": 1.95, "valence_top_at": "zone-boundary point k = (0, 0, 0.5)", "conduction_bottom_at": "zone-boundary point k = (0.5, 0.5, 0)", "valence_spin_splitting_meV": 0, "valence_spin_splitting_coefficient_α_eV_Å": 0, "conduction_spin_splitting_meV": 0, "conduction_spin_splitting_coefficient_α_eV_Å": 0}, "structure": {"cell": {"a": 10.621, "b": 5.927, "c": 5.552, "beta": 92.31}, "sites": [["Fr", "2a", 0, 0, 0], ["Ag", "4f", 0.25, 0.25, 0.5], ["Au", "2d", 0, 0.5, 0.5], ["S", "4i", 0.3349, 0, 0.211]], "relaxed_in": "r²SCAN+rVV10", "starting_structure": "a guess, made by putting other elements into another crystal's structure, with its cell estimated from like compounds, by learned potentials and a fit to DFT's volumes"}, "ground_state": {"method": "r²SCAN+rVV10", "program": "dft", "energy_above_hull_meV_per_atom": 5, "magnetic_order": "none"}, "notes_on_the_results": {"notes": ["Without the coupling, neither edge is a threefold level that lies clear of the other bands, so no split-off energy is given."]}, "run_times": {"this_property": ["r²SCAN single point, 2 runs (6 atoms): 14 s (50 k-points) and 21 s (240 k-points) on 4 vCPUs (Intel Xeon).", "r²SCAN single point with band energies, 3 runs (6 atoms, 50 k-points): from 11 s (bands at 48 k-points) to 35 s (bands at 107 k-points) on 4 vCPUs (Intel Xeon), summing to 66 s.", "r²SCAN+SOC single point with band energies (6 atoms, 50 k-points, with a search for the band edges over many further k-points): 61 s on 16 vCPUs (Intel Xeon).", "Together these used 23 vCPU-minutes."]}}